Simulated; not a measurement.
{"formula": "SnV2Br6", "space_group": "C2/m", "property": "orbital make-up of the electronic states", "method": {"name": "r²SCAN+U+rVV10 (U = 1 eV on V), with Löwdin's projections of the states", "program": "our DFT code", "known_error": "In our tests on eleven compounds of Cr to Ni, VASP's U, which acts on other orbitals than our DFT code's, gave the d states 1 to 9 points more of the valence edge, in one made the lowest empty state another band's, and moved the d states' centre up by up to 0.4 eV and the anion's p down by up to 0.6 in the five where those were compared, while another choice of orbitals often changes a share by 10 to 60% of itself."}, "notes": ["Our DFT code projects the states on free atoms' orbitals, made orthogonal by Löwdin's method, and our own script averages over energy, so counts and shares are approximate.", "A shell's centre is the mean energy of the middle 80% of its filled states, over all its element's atoms, and its marks are the means around their 10% and 90% points. Its count includes its share of the bonds, so a formally empty shell has one too.", "Energies are from the valence-band top, and states are counted down to −17 eV. A shell may have gaps between its marks, so its centre is a mean and needn't be a level. Weight in a distant band can pull a mark far out, and the centre too.", "The U lowers the filled states of the shell that it acts on and raises the empty ones, so these figures depend on its size.", "The shares of the highest filled and the lowest empty state are means over any states that are degenerate with them. Those within 0.3 eV can differ, since a flatter band nearby can outweigh that state.", "The rest of the states lies in shells that aren't named, such as most elements' outer s, or in no orbital, as between the atoms. Most metals' empty p shells aren't projected on, so their neighbours' counts and shares take in part of that weight.", "These states are calculated without spin–orbit coupling, which would split Br 4p and Sn 5p.", "The remaining notes are on the crystal's structure and ground state.", "In our tests on five chlorides and bromides, the gap in r²SCAN with a U was up to 1.5 eV too narrow.", "r²SCAN+U+rVV10 can choose the wrong magnetic order, or give one to a crystal that really has none."], "structure": {"cell": {"a": 14.521, "b": 3.915, "c": 9.343, "beta": 103.11}, "sites": [["Sn", "2a", 0, 0, 0], ["V", "4i", 0.3265, 0, 0.6562], ["Br", "4i", 0.0455, 0, 0.3268], ["Br", "4i", 0.3014, 0, 0.3663], ["Br", "4i", 0.3441, 0, 0.9461]], "relaxed_in": "r²SCAN+U+rVV10 (U = 1 eV on V)", "starting_structure": "a calculated one from the Alexandria database"}, "values": {"filled_shells": {"Sn 5s": {"electrons_per_atom": 2.0, "centre_eV": -5.56, "lower_mark_eV": -7.8, "upper_mark_eV": -0.7}, "Sn 5p": {"electrons_per_atom": 1.5, "centre_eV": null, "lower_mark_eV": null, "upper_mark_eV": -2.8}, "V 3d": {"electrons_per_atom": 3.7, "centre_eV": -1.09, "lower_mark_eV": -3.8, "upper_mark_eV": -0.2}, "Br 4p": {"electrons_per_atom": 5.4, "centre_eV": -3.33, "lower_mark_eV": -4.7, "upper_mark_eV": -1.9}}, "shares_within_0.3_eV_of_the_valence_band_top_percent": {"V 3d": 60, "Br 4p": 30, "Sn 5s": 8, "Sn 5p": 1, "the rest": 1}, "shares_within_0.3_eV_of_the_conduction_band_bottom_percent": {"Sn 5p": 50, "V 3d": 23, "Br 4p": 18, "the rest": 9}, "shares_of_the_highest_filled_state_percent": {"V 3d": 52, "Br 4p": 36, "Sn 5s": 10, "the rest": 1}, "shares_of_the_lowest_empty_state_percent": {"Sn 5p": 58, "Br 4p": 23, "V 3d": 10, "the rest": 9}}, "ground_state": {"method": "r²SCAN+U+rVV10", "program": "our DFT code", "energy_above_hull_meV_per_atom": 42, "magnetic_order": "antiferromagnetic"}, "notes_on_the_results": {"notes": ["Part of Sn 5p lies far down, among the s bands, which pull its lower mark down to −15.4 eV, and can pull its centre too, which comes out at −5.18 eV, so neither is given as a value."]}, "run_times": {"this_property": ["Our DFT code, r²SCAN+U+rVV10 single point with density of states (9 atoms, 147 k-points, 1,350-point k-mesh for the density of states, spin-polarised): 69 s on 16 vCPUs (AMD EPYC)."]}}